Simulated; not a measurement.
{"material": "amorphous Zn₀.₇La₀.₃O₀.₈₄N₀.₂₁ on 4H-SiC", "family": "amorphous insulators on GaN and silicon carbide", "design": {"channel": "4H-SiC", "host": "Zn", "guest": "La", "share": 0.3, "nitrogen": 0.2}, "what": "one periodic stack of amorphous Zn₀.₇La₀.₃O₀.₈₄N₀.₂₁ and 4H-SiC(0001), with two interfaces", "formula": "La17Zn40C120H24N15O55Si120", "method": "Quenched from the melt with the learned potential PET-MAD, and partly relaxed in r²SCAN with the channel's inner planes held. The barriers use this stack's line-up, HSE06 edges for the channel, and dielectric-dependent PBE0 edges for the vibrating glass. The channel is two mirrored halves, whose backs are capped with hydrogen and face each other across a gap.", "check_against_measurements": {"summary": "Barriers for holes were compared with 18 photoemission values from three groups, mostly of simple oxides on GaN. A change of insulator within one group's values was 0.63 eV off, against 1.03 eV for predicting no change, but among the metal oxides alone it was hardly better than predicting no change. Barriers for electrons failed the same check (1.6 eV off, no better than no change), and oxynitrides, the interface's own dipole and the other properties are unchecked.", "properties": {"barrier for holes": {"bar": "missed, with an error in a change of 0.63 eV, where 0.5 was allowed and predicting no change gives 1.03", "least_change_taken_as_resolved": "0.65 eV"}}, "failed": {"barrier for electrons": "an error in a change of 1.63 eV, against a bar of 0.50 and 1.60 for predicting no change"}}, "known_limit": "Against 12 measured cases on GaN and SiC, ten of this method's conduction edges were within about 0.8 eV, as often high as low. MgO's was about 3 eV too low, and that of an oxide of Al and Ti 1.5 eV too high. So a change in the barrier for electrons between insulators was no better than predicting none.", "caveats": ["By our own rule, a cell is partly crystallised if its cations' strongest Bragg peak is over half a perfect crystal's. Glassy ones have 0.15 to 0.4 of it, and some lie between.", "The hybrid's gaps of these glasses can miss those of real films by about 2 eV either way. Silica's is 9.9 eV against a measured 8.9 (Afanas'ev and Stesmans, 2000), and MgO's barriers on GaN are 2.3 eV for holes and 0.1 for electrons, against a measured 1.2 and 2.8 (Supardan and colleagues, 2019)."], "quench_ps": 14.4, "partly_crystallised": false, "strongest_bragg_peak_of_the_cations": 0.232, "barriers_ev": {"electrons": -0.876, "holes": 0.768}, "r2scan_gap_at_one_k_point_ev": 0.027, "largest_force_left_ev_angstrom": 0.111, "structure_from_learned_potential": {"lattice_angstrom": [[9.228, 5.328, 0.0], [-9.228, 5.328, 0.0], [0.0, 0.0, 48.791]], "sites_fractional": [["Si", 0.9992, 0.501, 0.5629], ["Si", 0.1716, 0.8423, 0.5638], ["Si", 0.9949, 0.9973, 0.5603], ["Si", 0.1687, 0.3335, 0.5613], ["Si", 0.331, 0.6654, 0.563], ["Si", 0.3339, 0.1686, 0.5618], ["Si", 0.5012, 0.5009, 0.5604], ["Si", 0.6633, 0.8322, 0.5633], ["Si", 0.5053, 0.0022, 0.5621], ["Si", 0.6655, 0.3332, 0.5611], ["Si", 0.835, 0.6652, 0.5621], ["Si", 0.8366, 0.1703, 0.5619], ["C", 0.1671, 0.6705, 0.5501], ["C", 0.338, 0.0035, 0.5492], ["C", 0.1654, 0.1651, 0.5486], ["C", 0.3334, 0.501, 0.5484], ["C", 0.4981, 0.8319, 0.5494], ["C", 0.4993, 0.3333, 0.5481], ["C", 0.6693, 0.6691, 0.5489], ["C", 0.8294, 1.0, 0.5488], ["C", 0.6697, 0.1681, 0.5486], ["C", 0.8329, 0.4995, 0.5486], ["C", 0.0014, 0.8335, 0.5488], ["C", 0.002, 0.3352, 0.5488], ["Si", 0.1668, 0.6677, 0.5111], ["Si", 0.3339, 0.0002, 0.5106], ["Si", 0.1665, 0.1664, 0.5101], ["Si", 0.333, 0.5005, 0.5101], ["Si", 0.4994, 0.8327, 0.5107], ["Si", 0.4998, 0.333, 0.5099], ["Si", 0.6675, 0.6676, 0.5104], ["Si", 0.832, 0.9997, 0.5103], ["Si", 0.6673, 0.1668, 0.5102], ["Si", 0.8334, 0.5001, 0.5103], ["Si", 0.0004, 0.8329, 0.5104], ["Si", 0.0002, 0.3338, 0.5103], ["C", 0.1667, 0.5, 0.4973], ["C", 0.3333, 0.8333, 0.4973], ["C", 0.1667, 1.0, 0.4973], ["C", 0.3333, 0.3333, 0.4973], ["C", 0.5, 0.6667, 0.4973], ["C", 0.5, 0.1667, 0.4973], ["C", 0.6667, 0.5, 0.4973], ["C", 0.8333, 0.8333, 0.4973], ["C", 0.6667, 1.0, 0.4973], ["C", 0.8333, 0.3333, 0.4973], ["C", 0.0, 0.6667, 0.4973], ["C", 0.0, 0.1667, 0.4973], ["Si", 0.1667, 0.5, 0.4585], ["Si", 0.3333, 0.8333, 0.4585], ["Si", 0.1667, 1.0, 0.4585], ["Si", 0.3333, 0.3333, 0.4585], ["Si", 0.5, 0.6667, 0.4585], ["Si", 0.5, 0.1667, 0.4585], ["Si", 0.6667, 0.5, 0.4585], ["Si", 0.8333, 0.8333, 0.4585], ["Si", 0.6667, 1.0, 0.4585], ["Si", 0.8333, 0.3333, 0.4585], ["Si", 0.0, 0.6667, 0.4585], ["Si", 0.0, 0.1667, 0.4585], ["C", 0.1667, 0.6667, 0.4455], ["C", 0.3333, 0.0, 0.4455], ["C", 0.1667, 0.1667, 0.4455], ["C", 0.3333, 0.5, 0.4455], ["C", 0.5, 0.8333, 0.4455], ["C", 0.5, 0.3333, 0.4455], ["C", 0.6667, 0.6667, 0.4455], ["C", 0.8333, 0.0, 0.4455], ["C", 0.6667, 0.1667, 0.4455], ["C", 0.8333, 0.5, 0.4455], ["C", 0.0, 0.8333, 0.4455], ["C", 0.0, 0.3333, 0.4455], ["Si", 0.1667, 0.6667, 0.4068], ["Si", 0.3333, 0.0, 0.4068], ["Si", 0.1667, 0.1667, 0.4068], ["Si", 0.3333, 0.5, 0.4068], ["Si", 0.5, 0.8333, 0.4068], ["Si", 0.5, 0.3333, 0.4068], ["Si", 0.6667, 0.6667, 0.4068], ["Si", 0.8333, 0.0, 0.4068], ["Si", 0.6667, 0.1667, 0.4068], ["Si", 0.8333, 0.5, 0.4068], ["Si", 0.0, 0.8333, 0.4068], ["Si", 0.0, 0.3333, 0.4068], ["C", 1.0, 0.5, 0.3941], ["C", 0.1667, 0.8333, 0.3941], ["C", 0.0, 0.0, 0.3941], ["C", 0.1667, 0.3333, 0.3941], ["C", 0.3333, 0.6667, 0.3941], ["C", 0.3333, 0.1667, 0.3941], ["C", 0.5, 0.5, 0.3941], ["C", 0.6667, 0.8333, 0.3941], ["C", 0.5, 1.0, 0.3941], ["C", 0.6667, 0.3333, 0.3941], ["C", 0.8333, 0.6667, 0.3941], ["C", 0.8333, 0.1667, 0.3941], ["Si", 1.0, 0.5, 0.3552], ["Si", 0.1667, 0.8333, 0.3552], ["Si", 0.0, 0.0, 0.3552], ["Si", 0.1667, 0.3333, 0.3552], ["Si", 0.3333, 0.6667, 0.3552], ["Si", 0.3333, 0.1667, 0.3552], ["Si", 0.5, 0.5, 0.3552], ["Si", 0.6667, 0.8333, 0.3552], ["Si", 0.5, 1.0, 0.3552], ["Si", 0.6667, 0.3333, 0.3552], ["Si", 0.8333, 0.6667, 0.3552], ["Si", 0.8333, 0.1667, 0.3552], ["C", 0.1667, 0.6667, 0.3423], ["C", 0.3333, 0.0, 0.3423], ["C", 0.1667, 0.1667, 0.3423], ["C", 0.3333, 0.5, 0.3423], ["C", 0.5, 0.8333, 0.3423], ["C", 0.5, 0.3333, 0.3423], ["C", 0.6667, 0.6667, 0.3423], ["C", 0.8333, 0.0, 0.3423], ["C", 0.6667, 0.1667, 0.3423], ["C", 0.8333, 0.5, 0.3423], ["C", 0.0, 0.8333, 0.3423], ["C", 0.0, 0.3333, 0.3423], ["H", 0.1667, 0.6667, 0.3204], ["H", 0.3333, 0.0, 0.3204], ["H", 0.1667, 0.1667, 0.3204], ["H", 0.3333, 0.5, 0.3204], ["H", 0.5, 0.8333, 0.3204], ["H", 0.5, 0.3333, 0.3204], ["H", 0.6667, 0.6667, 0.3204], ["H", 0.8333, 0.0, 0.3204], ["H", 0.6667, 0.1667, 0.3204], ["H", 0.8333, 0.5, 0.3204], ["H", 0.0, 0.8333, 0.3204], ["H", 0.0, 0.3333, 0.3204], ["Si", 0.0032, 0.5062, 0.9983], ["Si", 0.1714, 0.8359, 0.0013], ["Si", 0.9989, 0.002, 0.0001], ["Si", 0.1683, 0.3367, 0.9982], ["Si", 0.3365, 0.6707, 0.0013], ["Si", 0.3327, 0.1685, 0.9999], ["Si", 0.501, 0.5026, 0.0004], ["Si", 0.6689, 0.836, 0.9993], ["Si", 0.5025, 0.0025, 0.9998], ["Si", 0.6639, 0.3334, 0.0012], ["Si", 0.8363, 0.6685, 1.0], ["Si", 0.835, 0.1716, 0.9978], ["C", 0.168, 0.6685, 0.0136], ["C", 0.3368, 0.0044, 0.0131], ["C", 0.1668, 0.1694, 0.0123], ["C", 0.3335, 0.5009, 0.013], ["C", 0.5039, 0.8373, 0.0131], ["C", 0.4976, 0.3342, 0.0134], ["C", 0.6695, 0.6696, 0.0128], ["C", 0.8337, 0.004, 0.0122], ["C", 0.6688, 0.1683, 0.0129], ["C", 0.8344, 0.5012, 0.0126], ["C", 0.0018, 0.8358, 0.013], ["C", 0.0018, 0.3372, 0.0114], ["Si", 0.1664, 0.6664, 0.0518], ["Si", 0.3342, 0.001, 0.0516], ["Si", 0.1668, 0.1675, 0.0512], ["Si", 0.3328, 0.4996, 0.0515], ["Si", 0.501, 0.8343, 0.0516], ["Si", 0.4991, 0.3332, 0.0518], ["Si", 0.6672, 0.6673, 0.0514], ["Si", 0.8332, 0.001, 0.0511], ["Si", 0.6674, 0.1667, 0.0514], ["Si", 0.8339, 0.5002, 0.0514], ["Si", 0.0, 0.8337, 0.0516], ["Si", 0.0003, 0.3341, 0.0507], ["C", 0.1667, 0.5, 0.0644], ["C", 0.3333, 0.8333, 0.0644], ["C", 0.1667, 1.0, 0.0644], ["C", 0.3333, 0.3333, 0.0644], ["C", 0.5, 0.6667, 0.0644], ["C", 0.5, 0.1667, 0.0644], ["C", 0.6667, 0.5, 0.0644], ["C", 0.8333, 0.8333, 0.0644], ["C", 0.6667, 1.0, 0.0644], ["C", 0.8333, 0.3333, 0.0644], ["C", 0.0, 0.6667, 0.0644], ["C", 0.0, 0.1667, 0.0644], ["Si", 0.1667, 0.5, 0.1032], ["Si", 0.3333, 0.8333, 0.1032], ["Si", 0.1667, 1.0, 0.1032], ["Si", 0.3333, 0.3333, 0.1032], ["Si", 0.5, 0.6667, 0.1032], ["Si", 0.5, 0.1667, 0.1032], ["Si", 0.6667, 0.5, 0.1032], ["Si", 0.8333, 0.8333, 0.1032], ["Si", 0.6667, 1.0, 0.1032], ["Si", 0.8333, 0.3333, 0.1032], ["Si", 0.0, 0.6667, 0.1032], ["Si", 0.0, 0.1667, 0.1032], ["C", 0.1667, 0.6667, 0.1161], ["C", 0.3333, 0.0, 0.1161], ["C", 0.1667, 0.1667, 0.1161], ["C", 0.3333, 0.5, 0.1161], ["C", 0.5, 0.8333, 0.1161], ["C", 0.5, 0.3333, 0.1161], ["C", 0.6667, 0.6667, 0.1161], ["C", 0.8333, 0.0, 0.1161], ["C", 0.6667, 0.1667, 0.1161], ["C", 0.8333, 0.5, 0.1161], ["C", 0.0, 0.8333, 0.1161], ["C", 0.0, 0.3333, 0.1161], ["Si", 0.1667, 0.6667, 0.1548], ["Si", 0.3333, 0.0, 0.1548], ["Si", 0.1667, 0.1667, 0.1548], ["Si", 0.3333, 0.5, 0.1548], ["Si", 0.5, 0.8333, 0.1548], ["Si", 0.5, 0.3333, 0.1548], ["Si", 0.6667, 0.6667, 0.1548], ["Si", 0.8333, 0.0, 0.1548], ["Si", 0.6667, 0.1667, 0.1548], ["Si", 0.8333, 0.5, 0.1548], ["Si", 0.0, 0.8333, 0.1548], ["Si", 0.0, 0.3333, 0.1548], ["C", 1.0, 0.5, 0.1676], ["C", 0.1667, 0.8333, 0.1676], ["C", 0.0, 0.0, 0.1676], ["C", 0.1667, 0.3333, 0.1676], ["C", 0.3333, 0.6667, 0.1676], ["C", 0.3333, 0.1667, 0.1676], ["C", 0.5, 0.5, 0.1676], ["C", 0.6667, 0.8333, 0.1676], ["C", 0.5, 1.0, 0.1676], ["C", 0.6667, 0.3333, 0.1676], ["C", 0.8333, 0.6667, 0.1676], ["C", 0.8333, 0.1667, 0.1676], ["Si", 1.0, 0.5, 0.2064], ["Si", 0.1667, 0.8333, 0.2064], ["Si", 0.0, 0.0, 0.2064], ["Si", 0.1667, 0.3333, 0.2064], ["Si", 0.3333, 0.6667, 0.2064], ["Si", 0.3333, 0.1667, 0.2064], ["Si", 0.5, 0.5, 0.2064], ["Si", 0.6667, 0.8333, 0.2064], ["Si", 0.5, 1.0, 0.2064], ["Si", 0.6667, 0.3333, 0.2064], ["Si", 0.8333, 0.6667, 0.2064], ["Si", 0.8333, 0.1667, 0.2064], ["C", 0.1667, 0.6667, 0.2193], ["C", 0.3333, 0.0, 0.2193], ["C", 0.1667, 0.1667, 0.2193], ["C", 0.3333, 0.5, 0.2193], ["C", 0.5, 0.8333, 0.2193], ["C", 0.5, 0.3333, 0.2193], ["C", 0.6667, 0.6667, 0.2193], ["C", 0.8333, 0.0, 0.2193], ["C", 0.6667, 0.1667, 0.2193], ["C", 0.8333, 0.5, 0.2193], ["C", 0.0, 0.8333, 0.2193], ["C", 0.0, 0.3333, 0.2193], ["H", 0.1667, 0.6667, 0.2413], ["H", 0.3333, 0.0, 0.2413], ["H", 0.1667, 0.1667, 0.2413], ["H", 0.3333, 0.5, 0.2413], ["H", 0.5, 0.8333, 0.2413], ["H", 0.5, 0.3333, 0.2413], ["H", 0.6667, 0.6667, 0.2413], ["H", 0.8333, 0.0, 0.2413], ["H", 0.6667, 0.1667, 0.2413], ["H", 0.8333, 0.5, 0.2413], ["H", 0.0, 0.8333, 0.2413], ["H", 0.0, 0.3333, 0.2413], ["O", 0.6215, 0.2537, 0.7708], ["N", 0.6639, 0.5044, 0.8038], ["O", 0.0515, 0.3734, 0.6468], ["O", 0.3263, 0.6517, 0.5968], ["La", 0.6156, 0.1471, 0.6779], ["O", 0.6083, 0.6142, 0.9128], ["N", 0.8104, 0.7332, 0.8614], ["Zn", 0.9507, 0.8803, 0.7323], ["La", 0.6447, 0.0852, 0.8737], ["O", 0.3325, 0.1706, 0.5953], ["Zn", 0.9605, 0.4649, 0.6654], ["O", 0.4256, 0.1164, 0.6476], ["O", 0.6712, 0.8333, 0.9656], ["Zn", 0.1539, 0.9892, 0.9505], ["Zn", 0.6832, 0.7722, 0.8853], ["Zn", 0.8135, 0.0855, 0.8132], ["Zn", 0.9658, 0.7486, 0.8867], ["Zn", 0.8277, 0.4712, 0.7194], ["Zn", 0.3432, 0.579, 0.8786], ["La", 0.9324, 0.0954, 0.9277], ["Zn", 0.1765, 0.5239, 0.9483], ["O", 0.0189, 0.5295, 0.7039], ["La", 0.1917, 0.7827, 0.6914], ["Zn", 0.6844, 0.0039, 0.6166], ["Zn", 0.0224, 0.3538, 0.7196], ["O", 0.5632, 0.9661, 0.7524], ["O", 0.6569, 0.3279, 0.5943], ["N", 0.1452, 0.4911, 0.8593], ["Zn", 0.6795, 0.666, 0.9488], ["O", 0.5037, 0.5, 0.5933], ["Zn", 0.0357, 0.6807, 0.6136], ["Zn", 0.9486, 0.419, 0.8756], ["O", 0.522, 0.0092, 0.5955], ["La", 0.413, 0.7221, 0.7395], ["N", 0.5507, 0.7679, 0.7927], ["Zn", 0.8228, 0.3569, 0.6169], ["O", 0.2447, 0.7969, 0.7395], ["O", 0.1741, 0.342, 0.9644], ["O", 0.5031, 0.0036, 0.9662], ["La", 0.2911, 0.0422, 0.8907], ["O", 0.5059, 0.5058, 0.9673], ["O", 0.1712, 0.3297, 0.5947], ["La", 0.1775, 0.2796, 0.8535], ["O", 0.2895, 0.2598, 0.8124], ["O", 0.0772, 0.9454, 0.7629], ["La", 0.506, 0.3498, 0.6269], ["O", 0.7484, 0.7936, 0.7385], ["O", 0.4721, 0.1692, 0.8591], ["N", 0.7439, 0.3849, 0.6544], ["O", 0.0579, 0.2188, 0.7], ["N", 0.1446, 0.8277, 0.8594], ["N", 0.976, 0.0875, 0.8284], ["Zn", 0.9594, 0.182, 0.6652], ["Zn", 0.6741, 0.5909, 0.727], ["O", 0.3264, 0.1645, 0.9653], ["Zn", 0.1747, 0.6736, 0.8603], ["O", 0.8523, 0.1076, 0.7733], ["O", 0.4518, 0.5292, 0.6476], ["O", 0.5048, 0.774, 0.8675], ["La", 0.2321, 0.1562, 0.6883], ["La", 0.4918, 0.8233, 0.9328], ["O", 0.3947, 0.7476, 0.6933], ["O", 0.4035, 0.4321, 0.8739], ["N", 0.3218, 0.9537, 0.7941], ["N", 0.9705, 0.5891, 0.7808], ["La", 0.6272, 0.4515, 0.8794], ["Zn", 0.5945, 0.6227, 0.7968], ["O", 0.1795, 0.8415, 0.9681], ["Zn", 0.0178, 0.6935, 0.9455], ["La", 0.5015, 0.2448, 0.8137], ["O", 0.8409, 0.6686, 0.9662], ["Zn", 0.0752, 0.5089, 0.7681], ["N", 0.9955, 0.4989, 0.5975], ["La", 0.1104, 0.1671, 0.7786], ["La", 0.8882, 0.5949, 0.8261], ["O", 0.028, 0.6782, 0.6537], ["Zn", 0.7155, 0.902, 0.7662], ["Zn", 0.7539, 0.472, 0.7701], ["O", 0.29, 0.2176, 0.7384], ["Zn", 0.4933, 0.6523, 0.6151], ["Zn", 0.8054, 0.8032, 0.6137], ["O", 0.1618, 0.1761, 0.9023], ["O", 0.9784, 0.9925, 0.5937], ["Zn", 0.9545, 0.9077, 0.6638], ["O", 0.7522, 0.0785, 0.6532], ["N", 0.0818, 0.0931, 0.6466], ["O", 0.864, 0.2457, 0.8992], ["O", 0.523, 0.2838, 0.9156], ["Zn", 0.3142, 0.4024, 0.7358], ["O", 0.4784, 0.5452, 0.7161], ["O", 0.6466, 0.3225, 0.9683], ["Zn", 0.1553, 0.4848, 0.6145], ["O", 0.9984, 0.0049, 0.9666], ["Zn", 0.1443, 0.015, 0.616], ["O", 0.7844, 0.7465, 0.6523], ["O", 0.342, 0.6775, 0.9685], ["O", 0.6236, 0.0315, 0.8247], ["O", 0.8929, 0.5477, 0.9013], ["Zn", 0.4908, 0.1544, 0.9466], ["Zn", 0.8061, 0.586, 0.6547], ["N", 0.1643, 0.4203, 0.7524], ["N", 0.1787, 0.8647, 0.5991], ["Zn", 0.4886, 0.9271, 0.7927], ["Zn", 0.5451, 0.7961, 0.8309], ["O", 0.7903, 0.2683, 0.7184], ["O", 0.7825, 0.3832, 0.8505], ["O", 0.7208, 0.9452, 0.9051], ["O", 0.0757, 0.8598, 0.919], ["O", 0.3782, 0.0485, 0.7016], ["Zn", 0.8975, 0.91, 0.8439], ["La", 0.3853, 0.0663, 0.7476], ["Zn", 0.3654, 0.9923, 0.6163], ["Zn", 0.2351, 0.901, 0.8268], ["Zn", 0.4487, 0.6194, 0.6788], ["Zn", 0.7332, 0.1743, 0.7537], ["O", 0.0513, 0.9105, 0.6984], ["O", 0.4628, 0.9949, 0.9075], ["Zn", 0.1251, 0.7937, 0.7722], ["Zn", 0.0155, 0.1757, 0.6155], ["La", 0.8116, 0.3644, 0.9352], ["O", 0.8432, 0.176, 0.5961], ["La", 0.3631, 0.3851, 0.9288], ["N", 0.6547, 0.8284, 0.5986], ["N", 0.0079, 0.519, 0.9629], ["O", 0.844, 0.6657, 0.5956], ["O", 0.8378, 0.1791, 0.9641], ["O", 0.3072, 0.574, 0.9179]]}, "structure_after_r2scan": {"lattice_angstrom": [[9.228, 5.328, 0.0], [-9.228, 5.328, 0.0], [0.0, 0.0, 48.791]], "sites_fractional": [["Si", 0.9986, 0.5, 0.5626], ["Si", 0.1707, 0.8404, 0.5638], ["Si", 0.9945, 0.997, 0.5604], ["Si", 0.1682, 0.3323, 0.5614], ["Si", 0.3307, 0.6642, 0.5631], ["Si", 0.3329, 0.1672, 0.5618], ["Si", 0.5007, 0.4993, 0.5605], ["Si", 0.6632, 0.8311, 0.5633], ["Si", 0.5048, 0.0012, 0.5625], ["Si", 0.6636, 0.3317, 0.5611], ["Si", 0.8349, 0.6645, 0.5619], ["Si", 0.8349, 0.169, 0.5619], ["C", 0.1658, 0.6684, 0.55], ["C", 0.3367, 0.0015, 0.5494], ["C", 0.1643, 0.1635, 0.5486], ["C", 0.3325, 0.4996, 0.5485], ["C", 0.4967, 0.8306, 0.5495], ["C", 0.4978, 0.3315, 0.5481], ["C", 0.6681, 0.6672, 0.5488], ["C", 0.8284, 0.9987, 0.5488], ["C", 0.6679, 0.1665, 0.5487], ["C", 0.8311, 0.4976, 0.5485], ["C", 0.0003, 0.8323, 0.5488], ["C", 0.0008, 0.333, 0.5487], ["Si", 0.167, 0.6676, 0.5109], ["Si", 0.3343, 0.0002, 0.5106], ["Si", 0.1667, 0.1665, 0.5101], ["Si", 0.3331, 0.5003, 0.5102], ["Si", 0.4996, 0.8328, 0.5106], ["Si", 0.4996, 0.3329, 0.5099], ["Si", 0.6677, 0.6675, 0.5103], ["Si", 0.8321, 0.9998, 0.5102], ["Si", 0.6671, 0.1666, 0.5102], ["Si", 0.8334, 0.4999, 0.5101], ["Si", 0.0007, 0.8331, 0.5103], ["Si", 0.0001, 0.3338, 0.5102], ["C", 0.1667, 0.5, 0.4973], ["C", 0.3333, 0.8333, 0.4973], ["C", 0.1667, 1.0, 0.4973], ["C", 0.3333, 0.3333, 0.4973], ["C", 0.5, 0.6667, 0.4973], ["C", 0.5, 0.1667, 0.4973], ["C", 0.6667, 0.5, 0.4973], ["C", 0.8333, 0.8333, 0.4973], ["C", 0.6667, 1.0, 0.4973], ["C", 0.8333, 0.3333, 0.4973], ["C", 0.0, 0.6667, 0.4973], ["C", 0.0, 0.1667, 0.4973], ["Si", 0.1667, 0.5, 0.4585], ["Si", 0.3333, 0.8333, 0.4585], ["Si", 0.1667, 1.0, 0.4585], ["Si", 0.3333, 0.3333, 0.4585], ["Si", 0.5, 0.6667, 0.4585], ["Si", 0.5, 0.1667, 0.4585], ["Si", 0.6667, 0.5, 0.4585], ["Si", 0.8333, 0.8333, 0.4585], ["Si", 0.6667, 1.0, 0.4585], ["Si", 0.8333, 0.3333, 0.4585], ["Si", 0.0, 0.6667, 0.4585], ["Si", 0.0, 0.1667, 0.4585], ["C", 0.1667, 0.6667, 0.4455], ["C", 0.3333, 0.0, 0.4455], ["C", 0.1667, 0.1667, 0.4455], ["C", 0.3333, 0.5, 0.4455], ["C", 0.5, 0.8333, 0.4455], ["C", 0.5, 0.3333, 0.4455], ["C", 0.6667, 0.6667, 0.4455], ["C", 0.8333, 0.0, 0.4455], ["C", 0.6667, 0.1667, 0.4455], ["C", 0.8333, 0.5, 0.4455], ["C", 0.0, 0.8333, 0.4455], ["C", 0.0, 0.3333, 0.4455], ["Si", 0.1667, 0.6667, 0.4068], ["Si", 0.3333, 0.0, 0.4068], ["Si", 0.1667, 0.1667, 0.4068], ["Si", 0.3333, 0.5, 0.4068], ["Si", 0.5, 0.8333, 0.4068], ["Si", 0.5, 0.3333, 0.4068], ["Si", 0.6667, 0.6667, 0.4068], ["Si", 0.8333, 0.0, 0.4068], ["Si", 0.6667, 0.1667, 0.4068], ["Si", 0.8333, 0.5, 0.4068], ["Si", 0.0, 0.8333, 0.4068], ["Si", 0.0, 0.3333, 0.4068], ["C", 1.0, 0.5, 0.3941], ["C", 0.1667, 0.8333, 0.3941], ["C", 0.0, 0.0, 0.3941], ["C", 0.1667, 0.3333, 0.3941], ["C", 0.3333, 0.6667, 0.3941], ["C", 0.3333, 0.1667, 0.3941], ["C", 0.5, 0.5, 0.3941], ["C", 0.6667, 0.8333, 0.3941], ["C", 0.5, 1.0, 0.3941], ["C", 0.6667, 0.3333, 0.3941], ["C", 0.8333, 0.6667, 0.3941], ["C", 0.8333, 0.1667, 0.3941], ["Si", 1.0, 0.5, 0.3552], ["Si", 0.1667, 0.8333, 0.3552], ["Si", 0.0, 0.0, 0.3552], ["Si", 0.1667, 0.3333, 0.3552], ["Si", 0.3333, 0.6667, 0.3552], ["Si", 0.3333, 0.1667, 0.3552], ["Si", 0.5, 0.5, 0.3552], ["Si", 0.6667, 0.8333, 0.3552], ["Si", 0.5, 1.0, 0.3552], ["Si", 0.6667, 0.3333, 0.3552], ["Si", 0.8333, 0.6667, 0.3552], ["Si", 0.8333, 0.1667, 0.3552], ["C", 0.1667, 0.6667, 0.3423], ["C", 0.3333, 0.0, 0.3423], ["C", 0.1667, 0.1667, 0.3423], ["C", 0.3333, 0.5, 0.3423], ["C", 0.5, 0.8333, 0.3423], ["C", 0.5, 0.3333, 0.3423], ["C", 0.6667, 0.6667, 0.3423], ["C", 0.8333, 0.0, 0.3423], ["C", 0.6667, 0.1667, 0.3423], ["C", 0.8333, 0.5, 0.3423], ["C", 0.0, 0.8333, 0.3423], ["C", 0.0, 0.3333, 0.3423], ["H", 0.1667, 0.6667, 0.3204], ["H", 0.3333, 0.0, 0.3204], ["H", 0.1667, 0.1667, 0.3204], ["H", 0.3333, 0.5, 0.3204], ["H", 0.5, 0.8333, 0.3204], ["H", 0.5, 0.3333, 0.3204], ["H", 0.6667, 0.6667, 0.3204], ["H", 0.8333, 0.0, 0.3204], ["H", 0.6667, 0.1667, 0.3204], ["H", 0.8333, 0.5, 0.3204], ["H", 0.0, 0.8333, 0.3204], ["H", 0.0, 0.3333, 0.3204], ["Si", 0.0019, 0.5035, 0.9984], ["Si", 0.1708, 0.8344, 0.0011], ["Si", 0.9982, 0.9999, 0.0002], ["Si", 0.1676, 0.3342, 0.9985], ["Si", 0.335, 0.6683, 0.0013], ["Si", 0.3309, 0.1659, 0.9999], ["Si", 0.4994, 0.5, 0.0004], ["Si", 0.668, 0.8331, 0.9989], ["Si", 0.5017, 0.9997, 0.9995], ["Si", 0.6636, 0.332, 0.001], ["Si", 0.8353, 0.667, 0.0], ["Si", 0.8342, 0.1688, 0.9978], ["C", 0.1666, 0.6664, 0.0136], ["C", 0.3358, 0.002, 0.0131], ["C", 0.1654, 0.1668, 0.0125], ["C", 0.3322, 0.4988, 0.0132], ["C", 0.5025, 0.8344, 0.0129], ["C", 0.4966, 0.3318, 0.0132], ["C", 0.6677, 0.6668, 0.0128], ["C", 0.8321, 0.001, 0.0121], ["C", 0.6675, 0.1661, 0.0127], ["C", 0.833, 0.4992, 0.0127], ["C", 0.0009, 0.8337, 0.0131], ["C", 0.0004, 0.3343, 0.0116], ["Si", 0.1664, 0.6663, 0.0517], ["Si", 0.3344, 0.0009, 0.0515], ["Si", 0.1668, 0.1674, 0.0513], ["Si", 0.333, 0.4995, 0.0514], ["Si", 0.5012, 0.8341, 0.0514], ["Si", 0.4992, 0.333, 0.0516], ["Si", 0.6672, 0.6672, 0.0513], ["Si", 0.833, 0.0006, 0.051], ["Si", 0.6674, 0.1665, 0.0512], ["Si", 0.834, 0.5001, 0.0513], ["Si", 0.0002, 0.8335, 0.0515], ["Si", 0.0003, 0.3339, 0.0507], ["C", 0.1667, 0.5, 0.0644], ["C", 0.3333, 0.8333, 0.0644], ["C", 0.1667, 1.0, 0.0644], ["C", 0.3333, 0.3333, 0.0644], ["C", 0.5, 0.6667, 0.0644], ["C", 0.5, 0.1667, 0.0644], ["C", 0.6667, 0.5, 0.0644], ["C", 0.8333, 0.8333, 0.0644], ["C", 0.6667, 1.0, 0.0644], ["C", 0.8333, 0.3333, 0.0644], ["C", 0.0, 0.6667, 0.0644], ["C", 0.0, 0.1667, 0.0644], ["Si", 0.1667, 0.5, 0.1032], ["Si", 0.3333, 0.8333, 0.1032], ["Si", 0.1667, 1.0, 0.1032], ["Si", 0.3333, 0.3333, 0.1032], ["Si", 0.5, 0.6667, 0.1032], ["Si", 0.5, 0.1667, 0.1032], ["Si", 0.6667, 0.5, 0.1032], ["Si", 0.8333, 0.8333, 0.1032], ["Si", 0.6667, 1.0, 0.1032], ["Si", 0.8333, 0.3333, 0.1032], ["Si", 0.0, 0.6667, 0.1032], ["Si", 0.0, 0.1667, 0.1032], ["C", 0.1667, 0.6667, 0.1161], ["C", 0.3333, 0.0, 0.1161], ["C", 0.1667, 0.1667, 0.1161], ["C", 0.3333, 0.5, 0.1161], ["C", 0.5, 0.8333, 0.1161], ["C", 0.5, 0.3333, 0.1161], ["C", 0.6667, 0.6667, 0.1161], ["C", 0.8333, 0.0, 0.1161], ["C", 0.6667, 0.1667, 0.1161], ["C", 0.8333, 0.5, 0.1161], ["C", 0.0, 0.8333, 0.1161], ["C", 0.0, 0.3333, 0.1161], ["Si", 0.1667, 0.6667, 0.1548], ["Si", 0.3333, 0.0, 0.1548], ["Si", 0.1667, 0.1667, 0.1548], ["Si", 0.3333, 0.5, 0.1548], ["Si", 0.5, 0.8333, 0.1548], ["Si", 0.5, 0.3333, 0.1548], ["Si", 0.6667, 0.6667, 0.1548], ["Si", 0.8333, 0.0, 0.1548], ["Si", 0.6667, 0.1667, 0.1548], ["Si", 0.8333, 0.5, 0.1548], ["Si", 0.0, 0.8333, 0.1548], ["Si", 0.0, 0.3333, 0.1548], ["C", 1.0, 0.5, 0.1676], ["C", 0.1667, 0.8333, 0.1676], ["C", 0.0, 0.0, 0.1676], ["C", 0.1667, 0.3333, 0.1676], ["C", 0.3333, 0.6667, 0.1676], ["C", 0.3333, 0.1667, 0.1676], ["C", 0.5, 0.5, 0.1676], ["C", 0.6667, 0.8333, 0.1676], ["C", 0.5, 1.0, 0.1676], ["C", 0.6667, 0.3333, 0.1676], ["C", 0.8333, 0.6667, 0.1676], ["C", 0.8333, 0.1667, 0.1676], ["Si", 1.0, 0.5, 0.2064], ["Si", 0.1667, 0.8333, 0.2064], ["Si", 0.0, 0.0, 0.2064], ["Si", 0.1667, 0.3333, 0.2064], ["Si", 0.3333, 0.6667, 0.2064], ["Si", 0.3333, 0.1667, 0.2064], ["Si", 0.5, 0.5, 0.2064], ["Si", 0.6667, 0.8333, 0.2064], ["Si", 0.5, 1.0, 0.2064], ["Si", 0.6667, 0.3333, 0.2064], ["Si", 0.8333, 0.6667, 0.2064], ["Si", 0.8333, 0.1667, 0.2064], ["C", 0.1667, 0.6667, 0.2193], ["C", 0.3333, 0.0, 0.2193], ["C", 0.1667, 0.1667, 0.2193], ["C", 0.3333, 0.5, 0.2193], ["C", 0.5, 0.8333, 0.2193], ["C", 0.5, 0.3333, 0.2193], ["C", 0.6667, 0.6667, 0.2193], ["C", 0.8333, 0.0, 0.2193], ["C", 0.6667, 0.1667, 0.2193], ["C", 0.8333, 0.5, 0.2193], ["C", 0.0, 0.8333, 0.2193], ["C", 0.0, 0.3333, 0.2193], ["H", 0.1667, 0.6667, 0.2413], ["H", 0.3333, 0.0, 0.2413], ["H", 0.1667, 0.1667, 0.2413], ["H", 0.3333, 0.5, 0.2413], ["H", 0.5, 0.8333, 0.2413], ["H", 0.5, 0.3333, 0.2413], ["H", 0.6667, 0.6667, 0.2413], ["H", 0.8333, 0.0, 0.2413], ["H", 0.6667, 0.1667, 0.2413], ["H", 0.8333, 0.5, 0.2413], ["H", 0.0, 0.8333, 0.2413], ["H", 0.0, 0.3333, 0.2413], ["O", 0.6086, 0.2193, 0.7699], ["N", 0.6451, 0.4671, 0.8045], ["O", 0.0421, 0.3594, 0.6449], ["O", 0.3238, 0.6503, 0.5968], ["La", 0.6108, 0.1312, 0.6769], ["O", 0.6014, 0.5938, 0.9129], ["N", 0.7979, 0.7061, 0.8605], ["Zn", 0.9261, 0.8423, 0.7321], ["La", 0.6372, 0.0631, 0.8726], ["O", 0.3286, 0.1648, 0.5954], ["Zn", 0.9472, 0.4436, 0.665], ["O", 0.4119, 0.1137, 0.6485], ["O", 0.669, 0.8264, 0.9653], ["Zn", 0.1472, 0.982, 0.9498], ["Zn", 0.6748, 0.7483, 0.8849], ["Zn", 0.7953, 0.0566, 0.8124], ["Zn", 0.9563, 0.7287, 0.8863], ["Zn", 0.7997, 0.4367, 0.719], ["Zn", 0.3325, 0.5557, 0.8787], ["La", 0.9204, 0.0759, 0.9275], ["Zn", 0.1722, 0.5138, 0.9487], ["O", 0.9925, 0.501, 0.7039], ["La", 0.1741, 0.7509, 0.6927], ["Zn", 0.6854, 0.9997, 0.6167], ["Zn", 0.0001, 0.3317, 0.7211], ["O", 0.5427, 0.9255, 0.7525], ["O", 0.6531, 0.3252, 0.5942], ["N", 0.1363, 0.4676, 0.8592], ["Zn", 0.6754, 0.6556, 0.9486], ["O", 0.503, 0.4977, 0.5933], ["Zn", 0.0304, 0.6769, 0.6139], ["Zn", 0.9407, 0.3963, 0.8752], ["O", 0.5198, 0.0054, 0.5961], ["La", 0.3851, 0.6751, 0.7409], ["N", 0.5315, 0.7307, 0.7925], ["Zn", 0.8174, 0.3486, 0.6163], ["O", 0.2229, 0.7617, 0.7402], ["O", 0.1724, 0.3367, 0.9648], ["O", 0.5013, 0.9973, 0.9659], ["La", 0.2839, 0.0203, 0.891], ["O", 0.501, 0.5003, 0.9672], ["O", 0.1678, 0.3266, 0.5947], ["La", 0.1658, 0.2555, 0.8538], ["O", 0.2729, 0.2205, 0.8135], ["O", 0.0456, 0.9064, 0.7637], ["La", 0.5014, 0.346, 0.6272], ["O", 0.722, 0.7506, 0.7378], ["O", 0.4641, 0.149, 0.8594], ["N", 0.7352, 0.371, 0.6538], ["O", 0.0854, 0.2358, 0.6998], ["N", 0.1338, 0.8045, 0.8596], ["N", 0.9587, 0.0641, 0.8289], ["Zn", 0.9699, 0.1772, 0.6662], ["Zn", 0.6431, 0.5481, 0.7264], ["O", 0.3219, 0.1586, 0.9655], ["Zn", 0.168, 0.6518, 0.8607], ["O", 0.8337, 0.0684, 0.7724], ["O", 0.4385, 0.5171, 0.6462], ["O", 0.4958, 0.748, 0.8671], ["La", 0.2319, 0.125, 0.6872], ["La", 0.486, 0.8086, 0.9324], ["O", 0.3643, 0.7047, 0.6946], ["O", 0.3904, 0.4067, 0.8747], ["N", 0.3034, 0.9225, 0.7935], ["N", 0.9483, 0.5575, 0.7805], ["La", 0.6165, 0.4262, 0.8793], ["Zn", 0.5744, 0.5847, 0.7975], ["O", 0.1776, 0.8389, 0.9679], ["Zn", 0.0154, 0.6867, 0.9464], ["La", 0.4879, 0.2082, 0.8138], ["O", 0.8393, 0.6671, 0.9663], ["Zn", 0.0503, 0.4717, 0.7696], ["N", 0.9923, 0.4949, 0.5975], ["La", 0.0954, 0.1321, 0.7795], ["La", 0.873, 0.5627, 0.8265], ["O", 0.0176, 0.659, 0.6535], ["Zn", 0.6945, 0.8633, 0.7657], ["Zn", 0.7341, 0.4359, 0.7706], ["O", 0.2711, 0.1778, 0.7377], ["Zn", 0.491, 0.6488, 0.6152], ["Zn", 0.8028, 0.7978, 0.6138], ["O", 0.1528, 0.1551, 0.9041], ["O", 0.9756, 0.99, 0.5938], ["Zn", 0.9419, 0.8935, 0.6646], ["O", 0.7555, 0.0689, 0.6536], ["N", 0.0717, 0.0778, 0.6469], ["O", 0.8554, 0.2251, 0.8993], ["O", 0.5139, 0.2631, 0.9157], ["Zn", 0.2595, 0.3463, 0.7296], ["O", 0.4462, 0.5011, 0.7157], ["O", 0.6477, 0.3218, 0.968], ["Zn", 0.154, 0.4824, 0.6142], ["O", 0.9965, 0.0002, 0.9668], ["Zn", 0.1361, 0.0055, 0.6161], ["O", 0.7748, 0.7325, 0.6518], ["O", 0.3358, 0.6707, 0.9684], ["O", 0.6041, 0.0024, 0.8235], ["O", 0.8839, 0.526, 0.8992], ["Zn", 0.488, 0.1502, 0.9482], ["Zn", 0.8002, 0.5735, 0.6554], ["N", 0.1433, 0.3887, 0.7538], ["N", 0.1761, 0.8592, 0.5992], ["Zn", 0.4686, 0.8909, 0.7924], ["Zn", 0.5287, 0.762, 0.8305], ["O", 0.7745, 0.2353, 0.7178], ["O", 0.7699, 0.3492, 0.8503], ["O", 0.7126, 0.9221, 0.9045], ["O", 0.065, 0.8421, 0.919], ["O", 0.3694, 0.0129, 0.7007], ["Zn", 0.8815, 0.8845, 0.8437], ["La", 0.3724, 0.0323, 0.7473], ["Zn", 0.3625, 0.9939, 0.6162], ["Zn", 0.2189, 0.8718, 0.8265], ["Zn", 0.4229, 0.5809, 0.6798], ["Zn", 0.7143, 0.1333, 0.7528], ["O", 0.0359, 0.8885, 0.6988], ["O", 0.4547, 0.9688, 0.9054], ["Zn", 0.1043, 0.7613, 0.7724], ["Zn", 0.0119, 0.1734, 0.616], ["La", 0.8113, 0.3541, 0.9349], ["O", 0.8397, 0.1737, 0.5961], ["La", 0.3559, 0.3696, 0.9291], ["N", 0.6529, 0.8242, 0.5986], ["N", 0.0036, 0.5121, 0.9629], ["O", 0.8427, 0.6619, 0.5955], ["O", 0.8359, 0.173, 0.9642], ["O", 0.3005, 0.5597, 0.9179]]}, "definitions": "The barrier for holes is the channel's valence edge less the insulator's, and that for electrons is the insulator's conduction edge less the channel's. By our own rule, the glass's valence edge passes over one filled level for every 20 anions, which in oxides usually puts it 0.2 to 0.7 eV under the highest, and with nitrogen can put it further. Its conduction edge passes over up to as many empty levels that are spread over fewer than ten atoms.", "run_times": ["r²SCAN and HSE06 on the channel's crystal (8 atoms): 8 s on 16 vCPUs (Intel Xeon).", "melt, quench and vibrations of the glass with PET-MAD, 6 runs (123 atoms): 1,294 to 2,253 s each on 4 vCPUs (Intel Xeon).", "r²SCAN relaxation of the glass in the DFT code, 6 runs (123 atoms): 204 to 698 s each on 16 vCPUs (AMD EPYC, Intel Xeon).", "levels of the glass in the DFT code, once with HSE06 and twice with dielectric-dependent PBE0, 6 runs (123 atoms): 551 to 966 s each on 16 vCPUs (AMD EPYC, Intel Xeon).", "melt and quench of the insulator on the channel with PET-MAD, 10 runs (295 atoms): 627 to 1,708 s each on 16 vCPUs (AMD EPYC, Intel Xeon).", "r²SCAN relaxation of the stack in the DFT code, 10 runs (391 atoms): 242 to 934 s each on 16 vCPUs (AMD EPYC, Intel Xeon)."]}